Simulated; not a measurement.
{"formula": "K6ZnS4", "space_group": "P6_3mc", "property": "refractive index and optical absorption", "method": {"name": "r²SCAN+rVV10 by independent particles, moved to HSE06's gap, without excitons, local fields, phonons or spin–orbit coupling", "program": "dft", "known_error": "In our tests on 54 crystals with direct gaps over 1.2 eV, it missed the refractive index measured below the gap by 3% on average, while Abbe numbers were about a quarter too high, and absorption near the edge was often only half the measured."}, "notes": ["The onsets share the error of HSE06's gap. In our tests on 150 semiconductors to which it gave 1 to 4 eV, HSE06 missed the measured gap by 0.3 eV on average, and was up to about 1 eV too narrow in ionic ones.", "The remaining notes are on the crystal's structure and ground state.", "The gap in r²SCAN+rVV10 is typically 20 to 30% too narrow, by our tests."], "values": {"refractive_index_at_long_wavelengths": 1.88, "electronic_permittivity": 3.53, "refractive_index_at_589_nm": 1.96, "refractive_index_at_589_nm_by_polarisation": {"across c": 1.96, "along c": 1.95}, "birefringence_at_long_wavelengths": 0.007, "birefringence_at_589_nm": 0.01, "abbe_number": 14, "onset_of_direct_absorption_at_1_per_μm_eV": 3.07, "onset_above_band_gap_eV": 0.08, "onset_of_direct_absorption_at_10_per_μm_eV": 3.85, "direct_absorption_at_589_nm_per_μm": 0, "efficiency_of_an_ideal_solar_cell_0.5_μm_thick_by_direct_absorption_percent": 4.0}, "structure": {"cell": {"a": 9.741, "c": 7.548}, "sites": [["K", "6c", 0.1471, 0.8529, 0], ["K", "6c", 0.4731, 0.5269, 0.3189], ["Zn", "2b", "1/3", "2/3", 0.7032], ["S", "2b", "1/3", "2/3", 0.0221], ["S", "6c", 0.1977, 0.8023, 0.6048]], "relaxed_in": "r²SCAN+rVV10", "starting_structure": "a calculated one from the Materials Project"}, "ground_state": {"method": "r²SCAN+rVV10", "program": "dft", "energy_above_hull_meV_per_atom": 0, "magnetic_order": "none"}, "notes_on_the_results": {"notes": ["Every transition is moved up by 0.71 eV, which makes the least direct gap 2.99 eV, as in HSE06. That is also its band gap.", "The transition across r²SCAN+rVV10's least direct gap, at Γ, is weak: its Kane energy 2|p|²/m is 0.96 eV, as a mean over polarisations (0.00 across c and 2.9 along c). The first transition at that point whose mean Kane energy is 1 eV or more lies 0.15 eV higher.", "Some polarisation reaches 1 per μm at 3.00 eV, and at 3.14 eV all of them do, a spread of 0.14 eV. By axis, it is first reached at 3.14 eV across c and 3.00 eV along c.", "Up to 10 eV, the mean ε₂, smoothed by 0.1 eV, has peaks of 1.3 at 4.0 eV, 4.6 at 6.0 eV, 5.2 at 7.3 eV and 2.4 at 9.7 eV.", "Sunlight (AM1.5G) offers 1.9 mA/cm² above the band gap of 2.99 eV, of which a film 500 nm thick on a mirror, with no reflection at its front, absorbs 1.6. With only the radiative loss of a perfect absorber with that gap, a film's efficiency would be 4.0%."]}, "run_times": {"this_property": ["HSE06 single point with band energies (22 atoms, 3×3×3 k-mesh, bands at 4 k-points): 91 s on 16 vCPUs (Intel Xeon).", "r²SCAN+rVV10 single point with independent-particle optics (22 atoms, 36 k-points, 200 bands, k·p interpolation between the k-points): 2.7 min on 4 vCPUs (Intel Xeon).", "r²SCAN+rVV10 single point with independent-particle optics (22 atoms, 36 k-points, 1 k-point for the optics, 41 empty bands): 95 s on 4 vCPUs (Intel Xeon).", "Together these used 41 vCPU-minutes."]}}